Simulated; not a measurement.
{"series": "Ca on Si's site in 3C-SiC, at each charge, as a scatterer of heat", "what_changes": "the charge", "about": "These values are gathered from the members' own records, and the series may have further members that aren't given here. A pair of members is compared in the methods that have both. The methods disagree on it if two put it in opposite orders, each by more than any stated margin, and it's otherwise too close to tell if one is within that margin. Signs are counted likewise. A percentage is null where the mean size is within the margin. Agreement between methods doesn't show that they're right.", "quantities": [{"quantity": "the thermal resistivity that 1e20 defects per cm³ add at 300 K, in m K/kW", "methods_and_checks": ["Each value is from VASP's force constants in that method, our T-matrix for one defect, and phono3py's Boltzmann equation, with our own sum over the three lowest branches. HSE06 and PBEsol take part of their force constants from r²SCAN, so the three aren't independent. Scattering by free carriers is left out, and for dopants that give them the measured added resistivity is typically four times r²SCAN's. For other impurities r²SCAN's is typically off by a factor of 1.6, either way. Both missed our pass mark of 1.5. Defects nearly always lower the conductivity, so the tally of signs says little here."], "members": [{"member": "a charge of +1", "r²SCAN": 3.98, "HSE06": 3.95, "PBEsol": 3.87}, {"member": "a charge of −1", "r²SCAN": 2.98, "HSE06": 3.02, "PBEsol": 4.31}], "agreement": {"all methods": {"on_each_member's_sign": {"agree": 2, "disagree": 0}, "on_each_pair's_order": {"agree": 0, "disagree": 1}}, "HSE06 against r²SCAN": {"on_each_member's_sign": {"agree": 2, "disagree": 0}, "on_each_pair's_order": {"agree": 1, "disagree": 0}, "mean_difference": 0.005, "mean_absolute_difference_as_percent_of_the_mean_size": 1.0, "mean_absolute_difference_in_changes_between_members_as_percent_of_their_mean_size": 7.0}, "PBEsol against r²SCAN": {"on_each_member's_sign": {"agree": 2, "disagree": 0}, "on_each_pair's_order": {"agree": 0, "disagree": 1}, "mean_difference": 0.61, "mean_absolute_difference_as_percent_of_the_mean_size": 20.7, "mean_absolute_difference_in_changes_between_members_as_percent_of_their_mean_size": 144.0}}}, {"quantity": "the fall in the conductivity, as a mean over directions, at 300 K with 1e20 defects per cm³, in per cent", "methods_and_checks": ["Each value is from VASP's force constants in that method, our T-matrix for one defect, and phono3py's Boltzmann equation, with our own sum over the three lowest branches. HSE06 and PBEsol take part of their force constants from r²SCAN, so the three aren't independent. Scattering by free carriers is left out, and for dopants that give them the measured added resistivity is typically four times r²SCAN's. For other impurities r²SCAN's is typically off by a factor of 1.6, either way. Both missed our pass mark of 1.5. Defects nearly always lower the conductivity, so the tally of signs says little here."], "members": [{"member": "a charge of +1", "r²SCAN": 65.5, "HSE06": 67.1, "PBEsol": 64.2}, {"member": "a charge of −1", "r²SCAN": 58.7, "HSE06": 61.0, "PBEsol": 66.6}], "agreement": {"margin": 1.0, "all methods": {"on_each_member's_sign": {"agree": 2, "disagree": 0}, "on_each_pair's_order": {"agree": 0, "disagree": 1}}, "HSE06 against r²SCAN": {"on_each_member's_sign": {"agree": 2, "disagree": 0}, "on_each_pair's_order": {"agree": 1, "disagree": 0}, "mean_difference": 1.95, "mean_absolute_difference_as_percent_of_the_mean_size": 3.1, "mean_absolute_difference_in_changes_between_members_as_percent_of_their_mean_size": 10.3}, "PBEsol against r²SCAN": {"on_each_member's_sign": {"agree": 2, "disagree": 0}, "on_each_pair's_order": {"agree": 0, "disagree": 1}, "mean_difference": 3.3, "mean_absolute_difference_as_percent_of_the_mean_size": 7.4, "mean_absolute_difference_in_changes_between_members_as_percent_of_their_mean_size": 135.3}}}, {"quantity": "the guest's mean stiffness against being moved alone, as a change in per cent from that of the atom that it replaces", "methods_and_checks": ["Each value is from VASP's force constants in that method, our T-matrix for one defect, and phono3py's Boltzmann equation, with our own sum over the three lowest branches. HSE06 and PBEsol take part of their force constants from r²SCAN, so the three aren't independent. Scattering by free carriers is left out, and for dopants that give them the measured added resistivity is typically four times r²SCAN's. For other impurities r²SCAN's is typically off by a factor of 1.6, either way. Both missed our pass mark of 1.5."], "members": [{"member": "a charge of +1", "r²SCAN": -56.0, "HSE06": -58.0, "PBEsol": -56.0}, {"member": "a charge of −1", "r²SCAN": -41.0, "HSE06": -42.0, "PBEsol": -42.0}], "agreement": {"margin": 2.0, "all methods": {"on_each_member's_sign": {"agree": 2, "disagree": 0}, "on_each_pair's_order": {"agree": 1, "disagree": 0}}, "HSE06 against r²SCAN": {"on_each_member's_sign": {"agree": 2, "disagree": 0}, "on_each_pair's_order": {"agree": 1, "disagree": 0}, "mean_difference": -1.5, "mean_absolute_difference_as_percent_of_the_mean_size": 3.1, "mean_absolute_difference_in_changes_between_members_as_percent_of_their_mean_size": 6.7}, "PBEsol against r²SCAN": {"on_each_member's_sign": {"agree": 2, "disagree": 0}, "on_each_pair's_order": {"agree": 1, "disagree": 0}, "mean_difference": -0.5, "mean_absolute_difference_as_percent_of_the_mean_size": 1.0, "mean_absolute_difference_in_changes_between_members_as_percent_of_their_mean_size": 6.7}}}]}